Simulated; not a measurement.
{"material": "amorphous As₁₂Ge₈S₈₀", "nominal_atomic_percent": {"As": 12.0, "Ge": 8.0, "S": 80.0}, "how_its_cells_were_made": "A learned potential (a NEP) cooled 6 melts of about 100 atoms (starting temperature 1200 K) at 0.7 K/ps, under 0.3 GPa, and another, PET-MAD, annealed them. VASP, in r²SCAN+rVV10 without spin, then relaxed each glass's atoms and volume at 0 K. The melts were cooled under a load, which was chosen to bring six trial glasses near their measured densities. So fast a quench leaves more disorder than a real glass has, and the composition may really crystallise or unmix.", "cell": "Number 6 of 6. One cell's values scatter about the glass's.", "atoms_in_the_cell": {"As": 12, "Ge": 8, "S": 80}, "structure": {"method": "A learned potential's quench, last relaxed in r²SCAN+rVV10 by our DFT code.", "cubic_cell_side_angstrom": 13.819, "positions_angstrom": {"As": [[8.39, 2.2, 3.43], [8.98, 5.8, 10.61], [1.66, 13.26, 8.48], [1.96, 0.66, 11.87], [5.44, 12.01, 13.46], [10.43, 11.71, 11.34], [0.74, 10.25, 7.81], [8.7, 9.52, 9.05], [3.06, 7.8, 12.0], [7.71, 6.44, 7.76], [5.2, 0.18, 5.42], [10.58, 10.25, 3.55]], "Ge": [[1.25, 13.62, 1.46], [7.59, 0.69, 12.92], [9.45, 3.7, 12.95], [7.96, 12.51, 3.99], [6.04, 9.58, 11.26], [12.7, 6.1, 4.38], [5.16, 1.52, 11.47], [6.43, 4.75, 4.69]], "S": [[7.3, 0.35, 2.67], [12.35, 7.36, 6.2], [7.9, 1.95, 5.66], [12.99, 6.04, 9.74], [0.46, 13.6, 10.42], [2.57, 11.18, 8.79], [12.83, 7.4, 2.52], [3.11, 13.11, 5.06], [2.08, 10.44, 1.86], [5.6, 1.43, 13.68], [12.2, 10.67, 10.18], [13.02, 0.8, 1.36], [11.25, 12.41, 3.73], [11.94, 2.9, 4.24], [8.14, 6.56, 13.81], [13.08, 1.34, 13.17], [4.0, 10.5, 2.6], [4.97, 12.17, 1.93], [1.93, 12.73, 13.37], [5.92, 11.38, 9.9], [11.5, 12.29, 13.29], [7.92, 3.93, 6.18], [12.89, 9.36, 13.11], [6.97, 5.38, 9.64], [7.25, 1.22, 10.77], [12.82, 4.66, 8.28], [1.12, 4.13, 13.52], [6.9, 6.94, 4.56], [11.99, 8.95, 11.3], [4.24, 4.63, 5.17], [3.82, 13.69, 10.8], [0.64, 4.76, 4.65], [11.44, 10.41, 0.3], [1.79, 8.03, 5.37], [10.92, 4.71, 4.1], [8.14, 8.88, 11.16], [4.05, 6.06, 6.68], [10.38, 13.52, 8.55], [0.89, 11.84, 2.8], [10.27, 9.89, 5.8], [4.64, 6.44, 13.0], [5.53, 9.75, 13.43], [10.08, 3.76, 10.82], [7.83, 11.61, 9.21], [2.2, 0.99, 4.37], [7.74, 12.35, 13.41], [4.23, 7.23, 2.37], [13.05, 3.33, 12.91], [7.43, 4.72, 13.1], [0.84, 6.88, 1.74], [0.65, 6.11, 13.65], [5.16, 0.22, 7.71], [9.27, 5.92, 1.54], [8.47, 10.64, 2.87], [10.37, 7.86, 5.74], [2.6, 2.97, 9.97], [10.86, 1.46, 7.71], [6.59, 3.52, 2.85], [4.18, 3.51, 11.12], [9.86, 13.1, 5.08], [2.73, 1.22, 2.39], [13.69, 3.35, 3.3], [1.42, 10.0, 5.61], [4.06, 5.69, 1.0], [9.38, 1.65, 0.01], [1.0, 6.99, 9.37], [13.47, 2.79, 9.13], [13.7, 12.31, 7.39], [5.17, 2.25, 8.02], [6.34, 12.03, 5.44], [3.87, 7.89, 5.84], [12.95, 1.68, 7.54], [9.82, 6.47, 8.59], [10.79, 4.94, 0.48], [10.58, 0.03, 10.64], [2.33, 6.1, 10.65], [4.56, 8.2, 10.36], [7.03, 8.62, 7.85], [3.32, 3.08, 7.99], [6.24, 7.52, 2.66]]}}, "density": {"method": "The volume that VASP's r²SCAN+rVV10 gave after the learned potential's quench.", "known_error": "It was about 4% under the measured density in 32 chalcogenide glasses and films.", "g_per_cm3": 2.55}, "thermal_conductivity": {"method": "Calculated by the harmonic theory of Allen and Feldman, in r²SCAN+rVV10 without spin, by our plane-wave PAW DFT code. That relaxed the cell's atoms again at its volume, to 0.003 eV/Å, and found its force constants by perturbation theory, at 300 eV and Γ. They were interpolated to 4×4×4 wavevectors, with the long-ranged forces of the Born charges. A mode's diffusivity sums its couplings to the others by the heat flux, and we gave that sum's delta function a Gaussian's standard deviation of 0.62 meV, which is four spacings of the lower half of the modes. The modes have Bose–Einstein statistics, and the structure is frozen at every temperature. Anharmonicity, the long free paths of sound waves, any electrons' heat and a film's interfaces are left out.", "known_error": "It usually reads low, and it failed its check on changes. For about 35 chalcogenide glasses and films at room temperature, it gave a median of about 0.75 of the measured value, and 0.6 to 1.15 for eight in ten. Most bulk selenides read about 0.7, as did Ge₂Sb₂Te₅, the best-measured film, while one laboratory's films and two Te-rich glasses mostly read high. It followed the changes among bulk Ge–Ga–Se glasses, but among like tellurides it did worse than assuming none. Other temperatures are unchecked, and many such glasses soften or crystallise below 600 K.", "at_300_k_w_per_m_k": 0.157, "along_x_y_and_z_at_300_k_w_per_m_k": [0.137, 0.195, 0.138], "by_temperature_w_per_m_k": {"100 K": 0.135, "150 K": 0.147, "200 K": 0.152, "250 K": 0.155, "300 K": 0.157, "400 K": 0.159, "500 K": 0.16, "600 K": 0.16}}, "dielectric_response": {"method": "Perturbation theory in r²SCAN+rVV10 by our DFT code, on one shifted k-point, with the ions' part from the harmonic modes at Γ. One soft mode can dominate that part in a cell.", "known_error": "These weren't checked against measurements, and defect levels in a quenched cell's gap can inflate them. In 99 chalcogenide cells the electronic constant was a median 6% above that of a method in VASP, and the static one 9%.", "electronic_dielectric_constant": 5.09, "static_dielectric_constant": 6.3, "mean_born_charges_e": {"As": 1.84, "Ge": 2.37, "S": -0.51}}, "run_times": ["r²SCAN+rVV10 relaxation, perturbation theory with a field and Allen–Feldman sums in our DFT code (100 atoms): 519 s on 16 vCPUs (AMD EPYC)."]}